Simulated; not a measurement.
{"subject": "A step of wet etching: the Si–H bond of Si(SiH₃)(OH)₂–H, attacked in water by H₂O₂ with HF, as an oxidant, with 3 further water molecules", "context": "The cluster is a free molecule that stands for one site of silicon, with no lattice to hold it. The etchant is met in mixtures of HF and H₂O₂. Clusters and etchants are crossed systematically, so this needn't be a workable etch, and one step's rate isn't a film's etch rate.", "cluster_smiles": "O[Si:1](O)([SiH3])[H:2]", "etchant_smiles": "[OH:3][OH:4].F", "numbered_atoms": "1 is the centre, 2 leaves it, and 3 or an atom like it attacks, and parts from 4. Protons on N, O, S and halogens are free to move, so the names are of the starting forms.", "total_charge": 0, "method": {"search": "A learned potential (OrbMol-v2), with a correction for the solvent that we fitted to DFT, searched at random for the complexes, intermediates and saddles, with protons passing directly or by way of the other molecules. It kept only paths on which the named etchant breaks the named bond, though a water may bind the centre too, and which leave the cluster's other bonds whole. So an attack by another of the molecules, on another bond or on a capping group may be faster. Most of that search ran on a quicker network that we taught to copy the potential, which then refined the lowest. All structures are closed shells, so no path by way of radicals, or of the solid's own electrons and holes, was searched.", "structures_and_vibrations": "B3LYP-D4 in PySCF, in a C-PCM continuum of water with SMD's radii (but at least 2 Å for metals), then converged the lowest candidates, followed each saddle downhill to both its ends by relaxations in short steps, and gave the vibrations, by differences of its forces. Its basis is def2-SVP on H to F, and def2-TZVP on heavier atoms without the main groups' f functions, with diffuse functions on N, chalcogens and halogens. Every structure, vibration and energy here is from DFT or beyond. ", "energies": "Final energies are single points by PySCF, in the def2-TZVPD basis with density fitting, in SMD's continuum of water at 25 °C, with SMD18's radii for Br and I and at least 2 Å for each metal. Elements past Kr have def2's scalar-relativistic core potentials, and there is no other relativity, no spin–orbit coupling and no counterpoise correction. The second continuum is C-PCM, with 1.2 times the van der Waals radii (1.32 Å for H, and at least 2.4 Å for metals) and no surface tensions. The values in a vacuum are on the same structures. There most ions with two or more negative charges don't bind their last electrons, which only the basis holds in. CCSD(T) is a composite estimate of its basis limit in a vacuum, with ωB97M-V's solvation energy added: Hartree–Fock in quadruple zeta, MP2's correlation extrapolated from triple and quadruple zeta (both by PySCF), and Psi4's DLPNO-CCSD(T) less its local MP2 in triple zeta, with its normal cut-offs, but for a tight one on pairs and looser ones on triples. The bases are jun-cc-pV(n+d)Z for H, B to F and Al to Cl, cc-pwCVnZ for the d block, and aug-cc-pwCVnZ less its highest diffuse shell for the heavier p block, with core potentials from Cu on. The d block's outer cores and the heavier p block's d shells are correlated, and other cores are frozen. On 14 small reactions of ours, the local approximation was 0.014 eV (0.6% of their mean size) from canonical CCSD(T) on average, and at most 0.04 eV (3%), and bound every complex a little too weakly.", "charges_and_bond_orders": "Charges, Wiberg's bond orders (both in intrinsic atomic orbitals) and frontier levels are ωB97M-V's in SMD. Atoms are numbered by their lines in that point's own structure, and angles are in degrees.", "free_energies": "A free energy adds to each method's energy the zero-point and thermal terms of a rigid rotor and harmonic oscillator, with Grimme's free-rotor entropy for soft modes, at 1 mol/L. Each state is the lowest arrangement that was found for it, with no symmetry number or entropy of conformers, so values are for one bond. Changes of conformer and of hydrogen bonds, the moves of protons away from an intermediate's centre or within the reactants' and products' complexes, and a metal's uptake of water are all taken to be fast.", "barriers_and_rates": "The barrier is the largest rise in free energy along the path, from the separate reactants, their complex, or any intermediate that is reached before that rise's top. B3LYP-D4, with estimated thermal terms, judges which minima off the path are so reached. But where such a minimum seemed deep enough to raise the barrier, and its way in lay within about 30 kJ/mol of that top, ωB97M-V at 25 °C settles it for all methods. Every method's barrier is along the path that is lowest by ωB97M-V, which needn't be its own lowest. Rates are Eyring's, with no tunnelling or recrossing. The continuum is that of pure water at 25 °C at every temperature, which is a rough stand-in for a hot or concentrated bath, and its own entropy is counted in the energy. Bringing molecules together costs a gas's entropy here, so a barrier from the separate reactants probably grows too fast with temperature, by roughly 15 kJ/mol in 100 K, and these rates give no reliable activation energy."}, "known_errors": "These calculations missed their check against measurements, in every method. On 31 measured rates of molecules in water, ωB97M-V's barriers are 13 kJ/mol (17%) off on average, which is over a hundredfold in rate. It orders 49 of 53 clearly different pairs of molecules' rates rightly, but its differences are about as far off as the measured ones are large. Against 19 etch rates of Si, Ge and their compounds, each taken as one site's barrier, it's 27 kJ/mol (30%) off, and orders only 16 of 21 clear pairs rightly, so it doesn't predict selectivities. Its 22 activation energies are 30 kJ/mol (51%) too low on average. No molecule tested an oxidation, fluoride's attack on Si, or any bond of Si or Ge but Si–O, and nothing tested HfO₂, ZrO₂, a low-k film or any III–V compound but AlN. For Si–Si and Si–H bonds, ωB97M-V's barriers are 4 kJ/mol (5%) off on average against five etch rates of silicon, in baths with no oxidant. In our oxidations by peroxides, ωB97M-V is on average 14 kJ/mol (about 12% of the barrier) above CCSD(T) at 100 highest saddles whose O–O is over 1.7 Å, by up to 49, but on average level with it at 292 shorter ones. So a barrier with a long O–O is probably too high, and its choice between two mechanisms with unlike O–O lengths is unreliable. The products' complex is the lowest oxidised form that was found, which may lie further steps beyond the last saddle. In our own tests, three new searches in place of the one, with an earlier and less thorough way of following them up, moved 102 barriers by 4 kJ/mol (6%) on average, 13 of them by over 10, and by at most 26. Converging and vibrating the structures again in a triple-zeta basis on every atom moved 21 smaller cases' barriers by 1.2 kJ/mol (1.4%) on average, and by at most 4. The forces leave out the grid's response. Adding it, on a finer grid, moved 34 structures' free energies by 0.3 kJ/mol on average (0.4% of a typical barrier), and by at most 3.", "separate_reactants": {"about": "The zero of every level is the cluster alone at 1 mol/L, and the etchant together with its waters at 1 mol/L, each in the continuum. That leaves out the coming together of HF and H₂O₂ from a dilute bath, whose free energy is +10 kJ/mol by ωB97M-V at 1 mol/L, from three waters round each.", "cluster": {"centre": "Si2", "centre's_charge": 1.24, "centre's_neighbours": [{"atoms": "Si2–H6", "group": "H, which leaves", "length_ang": 1.486, "bond_order": 0.87, "charge": -0.21}, {"atoms": "Si2–O1", "group": "OH", "length_ang": 1.658, "bond_order": 0.75, "charge": -0.92, "hydrogen_bonds_accepted": 0, "angle_from_the_leaving_atom": 109}, {"atoms": "Si2–O3", "group": "OH", "length_ang": 1.658, "bond_order": 0.75, "charge": -0.92, "hydrogen_bonds_accepted": 0, "angle_from_the_leaving_atom": 109}, {"atoms": "Si2–Si4", "group": "SiH₃", "length_ang": 2.342, "bond_order": 0.96, "charge": 0.35, "angle_from_the_leaving_atom": 115}], "highest_filled_eV": -10.141, "lowest_empty_eV": 0.832}, "etchant_with_its_waters": {"molecules": "H₂O₂ + HF + 3 H₂O", "highest_filled_eV": -10.851}}, "mechanism": "oxidation in several steps", "lowest_path_found": [{"point": "the reactants' complex", "molecules": "Si₂H₆O₂ + H₂O₂ + HF + 3 H₂O", "free_energy_at_25_C_kJ_per_mol": {"ωB97M-V": 16.2, "PBE0-D3(BJ)": 7.1, "r²SCAN-D4": 5.2, "LC-ωPBE-D3(BJ)": 15.0, "CCSD(T)": 21.5, "ωB97M-V in C-PCM": 21.6}, "energy_without_thermal_terms_by_ωB97M-V_kJ_per_mol": -40.3, "centre": "Si2", "centre's_charge": 1.24, "centre's_neighbours": [{"atoms": "Si2–H5", "group": "H, which leaves", "length_ang": 1.483, "bond_order": 0.88, "charge": -0.19}, {"atoms": "Si2–O1", "group": "OH", "length_ang": 1.66, "bond_order": 0.74, "charge": -0.9, "hydrogen_bonds_accepted": 1, "angle_from_the_leaving_atom": 109}, {"atoms": "Si2–O3", "group": "OH", "length_ang": 1.648, "bond_order": 0.78, "charge": -0.93, "hydrogen_bonds_accepted": 0, "angle_from_the_leaving_atom": 104}, {"atoms": "Si2–Si4", "group": "SiH₃", "length_ang": 2.357, "bond_order": 0.92, "charge": 0.29, "angle_from_the_leaving_atom": 112}]}, {"point": "saddle 1", "what": "Between the two ends of its descents, Si2–O6 forms, H22 moves from O6 to O11 and H25 moves from O11 to O9.", "unstable_mode_per_cm": "417i", "that_mode_mostly_changes": ["O9–H25", "O11–H25"], "free_energy_at_25_C_kJ_per_mol": {"PBE0-D3(BJ)": 60.5, "r²SCAN-D4": 48.2, "LC-ωPBE-D3(BJ)": 67.2, "CCSD(T)": 78.3, "ωB97M-V in C-PCM": 72.0}, "energy_without_thermal_terms_by_ωB97M-V_kJ_per_mol": 12.8, "centre": "Si2", "centre's_charge": 1.21, "centre's_neighbours": [{"atoms": "Si2–H5", "group": "H, which leaves", "length_ang": 1.486, "bond_order": 0.86, "charge": -0.22}, {"atoms": "Si2–O1", "group": "OH", "length_ang": 1.72, "bond_order": 0.64, "charge": -0.87, "hydrogen_bonds_accepted": 1, "angle_from_the_leaving_atom": 113}, {"atoms": "Si2–O3", "group": "OH", "length_ang": 1.779, "bond_order": 0.55, "charge": -0.89, "hydrogen_bonds_accepted": 1, "angle_from_the_leaving_atom": 96}, {"atoms": "Si2–Si4", "group": "SiH₃", "length_ang": 2.372, "bond_order": 0.88, "charge": 0.29, "angle_from_the_leaving_atom": 122}, {"atoms": "Si2–O6", "group": "O(O)", "length_ang": 1.867, "bond_order": 0.46, "charge": -0.52, "hydrogen_bonds_accepted": 1, "angle_from_the_leaving_atom": 91}], "other_changing_bonds": [{"atoms": "O6–H22", "length_ang": 1.542, "bond_order": 0.18}, {"atoms": "O9–H25", "length_ang": 1.265, "bond_order": 0.37}, {"atoms": "O11–H22", "length_ang": 1.031, "bond_order": 0.65}, {"atoms": "O11–H25", "length_ang": 1.162, "bond_order": 0.47}]}, {"point": "intermediate 1", "what": "an adduct", "molecules": "Si₂H₇O₄⁻ + HF + H₃O⁺ + 2 H₂O", "free_energy_at_25_C_kJ_per_mol": {"ωB97M-V": 63.1, "PBE0-D3(BJ)": 58.4, "r²SCAN-D4": 48.2, "LC-ωPBE-D3(BJ)": 65.0, "CCSD(T)": 72.5, "ωB97M-V in C-PCM": 67.6}, "energy_without_thermal_terms_by_ωB97M-V_kJ_per_mol": 4.4, "centre": "Si2", "centre's_charge": 1.24, "centre's_neighbours": [{"atoms": "Si2–H5", "group": "H, which leaves", "length_ang": 1.482, "bond_order": 0.85, "charge": -0.22}, {"atoms": "Si2–O1", "group": "OH", "length_ang": 1.715, "bond_order": 0.63, "charge": -0.85, "hydrogen_bonds_accepted": 1, "angle_from_the_leaving_atom": 116}, {"atoms": "Si2–O3", "group": "OH", "length_ang": 1.746, "bond_order": 0.6, "charge": -0.95, "hydrogen_bonds_accepted": 0, "angle_from_the_leaving_atom": 91}, {"atoms": "Si2–Si4", "group": "SiH₃", "length_ang": 2.369, "bond_order": 0.88, "charge": 0.27, "angle_from_the_leaving_atom": 125}, {"atoms": "Si2–O6", "group": "O(O)", "length_ang": 1.917, "bond_order": 0.4, "charge": -0.48, "hydrogen_bonds_accepted": 1, "angle_from_the_leaving_atom": 86}]}, {"point": "saddle 2", "what": "Between the two ends of its descents, H5–O7 forms, Si2–H5 breaks, O6–O7 breaks, H13 moves from F8 to O3 and H19 moves from O3 to O6.", "unstable_mode_per_cm": "655i", "that_mode_mostly_changes": ["H5–O7", "O6–O7"], "free_energy_at_25_C_kJ_per_mol": {"ωB97M-V": 115.6, "PBE0-D3(BJ)": 88.1, "r²SCAN-D4": 51.8, "LC-ωPBE-D3(BJ)": 131.5, "CCSD(T)": 109.2, "ωB97M-V in C-PCM": 112.7}, "energy_without_thermal_terms_by_ωB97M-V_kJ_per_mol": 63.4, "centre": "Si2", "centre's_charge": 1.33, "centre's_neighbours": [{"atoms": "Si2–H5", "group": "H, which leaves", "length_ang": 1.607, "bond_order": 0.53, "charge": -0.18}, {"atoms": "Si2–O1", "group": "OH", "length_ang": 1.699, "bond_order": 0.64, "charge": -0.86, "hydrogen_bonds_accepted": 1, "angle_from_the_leaving_atom": 97}, {"atoms": "Si2–O3", "group": "OH", "length_ang": 1.736, "bond_order": 0.55, "charge": -0.84, "hydrogen_bonds_accepted": 1, "angle_from_the_leaving_atom": 159}, {"atoms": "Si2–Si4", "group": "SiH₃", "length_ang": 2.354, "bond_order": 0.88, "charge": 0.29, "angle_from_the_leaving_atom": 93}, {"atoms": "Si2–O7", "group": "O(O)", "length_ang": 1.696, "bond_order": 0.68, "charge": -0.57, "hydrogen_bonds_accepted": 0, "angle_from_the_leaving_atom": 63}], "other_changing_bonds": [{"atoms": "O3–H13", "length_ang": 1.351, "bond_order": 0.29}, {"atoms": "H5–O7", "length_ang": 1.739, "bond_order": 0.21}, {"atoms": "O6–O7", "length_ang": 1.705, "bond_order": 0.7}, {"atoms": "F8–H13", "length_ang": 1.037, "bond_order": 0.52}]}, {"point": "the products' complex", "molecules": "Si₂H₅O₂F + 5 H₂O", "free_energy_at_25_C_kJ_per_mol": {"ωB97M-V": -462.7, "PBE0-D3(BJ)": -457.6, "r²SCAN-D4": -462.7, "LC-ωPBE-D3(BJ)": -458.9, "CCSD(T)": -474.9, "ωB97M-V in C-PCM": -463.3}, "energy_without_thermal_terms_by_ωB97M-V_kJ_per_mol": -524.6, "centre": "Si2", "centre's_charge": 1.56, "centre's_neighbours": [{"atoms": "Si2–H5", "group": "H(O), which leaves", "length_ang": 5.025, "bond_order": 0, "charge": 0.43}, {"atoms": "Si2–O1", "group": "OH", "length_ang": 1.635, "bond_order": 0.78, "charge": -0.91, "hydrogen_bonds_accepted": 1}, {"atoms": "Si2–O3", "group": "OH", "length_ang": 1.625, "bond_order": 0.82, "charge": -0.94, "hydrogen_bonds_accepted": 0}, {"atoms": "Si2–Si4", "group": "SiH₃", "length_ang": 2.335, "bond_order": 0.93, "charge": 0.33}, {"atoms": "Si2–F8", "group": "F", "length_ang": 1.635, "bond_order": 0.59, "charge": -0.6, "hydrogen_bonds_accepted": 0}], "imaginary_modes_counted_as_real_per_cm": ["41i"]}], "barrier": {"at_25_C_kJ_per_mol": {"ωB97M-V": 115.6, "PBE0-D3(BJ)": 88.1, "r²SCAN-D4": 51.8, "LC-ωPBE-D3(BJ)": 131.5, "CCSD(T)": 109.2, "ωB97M-V in C-PCM": 112.7}, "range_over_the_methods_kJ_per_mol": 79.7, "that_range_as_percent_of_ωB97M-V's_barrier": 69, "by_ωB97M-V_it_runs": "from the separate reactants to saddle 2", "its_parts_by_ωB97M-V_kJ_per_mol": {"energy_in_a_vacuum": 30.4, "the_continuum": 33.0, "zero_point_energy": -1.7, "thermal_enthalpy": -2.7, "minus_T_times_entropy": 56.7}, "the_same_rise_by_the_structures'_B3LYP-D4_kJ_per_mol": 86.5}, "rates": [{"celsius": 25, "barrier_by_ωB97M-V_kJ_per_mol": 115.6, "log10_of_the_rate_per_second_with_1_mol_per_L_of_etchant_with_its_parts_together": {"ωB97M-V": -7.5, "PBE0-D3(BJ)": -2.6, "r²SCAN-D4": 3.7, "LC-ωPBE-D3(BJ)": -10.3, "CCSD(T)": -6.3, "ωB97M-V in C-PCM": -7.0}}, {"celsius": 80, "barrier_by_ωB97M-V_kJ_per_mol": 126.7, "log10_of_the_rate_per_second_with_1_mol_per_L_of_etchant_with_its_parts_together": {"ωB97M-V": -5.9, "PBE0-D3(BJ)": -1.8, "r²SCAN-D4": 3.6, "LC-ωPBE-D3(BJ)": -8.2, "CCSD(T)": -4.9, "ωB97M-V in C-PCM": -5.4}}], "net_reaction": {"about": "That bond's reaction with the neutral reagent, between separate molecules in the continuum with no explicit water, each at 1 mol/L but for water, which is pure. The path's own products may differ from these, as by taking up water. Against eight measured equilibria, ωB97M-V's net reactions are 28 kJ/mol (109%) too favourable for the four in which HF replaces a borate's OH, and 6 (47%) off on average for the rest.", "smiles": "OO + O[SiH](O)[SiH3] >> O + O[Si](O)(O)[SiH3]", "free_energy_at_25_C_kJ_per_mol": {"ωB97M-V": -448.6, "PBE0-D3(BJ)": -442.6, "r²SCAN-D4": -447.5, "LC-ωPBE-D3(BJ)": -448.8, "CCSD(T)": -459.9, "ωB97M-V in C-PCM": -446.1}, "energy_without_thermal_terms_by_ωB97M-V_kJ_per_mol": -467.0}, "other_saddles_or_held_points": {"about": "These are the structures' own B3LYP-D4 energies, with no thermal terms, above the reactants' complex. None is on the paths above.", "list": [{"between": ["the reactants' complex", "an adduct"], "is_a_saddle": true, "energy_kJ_per_mol": 41.7, "changing_bonds_ang": ["Si–F 2.45"]}, {"between": ["the reactants' complex", "an adduct"], "is_a_saddle": true, "energy_kJ_per_mol": 52.6, "changing_bonds_ang": ["Si–O 2.22"]}, {"between": ["the reactants' complex", "an adduct"], "is_a_saddle": true, "energy_kJ_per_mol": 64.7, "changing_bonds_ang": ["Si–O 1.90", "O–H 1.56", "F–H 1.05", "O–H 1.26", "O–H 1.34", "O–H 1.03", "O–H 1.17"]}, {"between": ["the products' complex", "an adduct"], "is_a_saddle": true, "energy_kJ_per_mol": 90.1, "changing_bonds_ang": ["Si–H 1.58", "O–H 1.08", "H–O 1.75", "O–O 1.70", "O–H 1.55", "F–H 1.32", "F–H 1.40", "O–H 1.05", "O–H 1.03"]}, {"between": ["an adduct", "a side reaction's product"], "is_a_saddle": true, "energy_kJ_per_mol": 103.0, "changing_bonds_ang": ["Si–O 1.88", "F–H 1.06", "O–H 0.99", "O–H 0.97"]}, {"between": ["the products' complex", "an adduct"], "is_a_saddle": true, "energy_kJ_per_mol": 113.3, "changing_bonds_ang": ["Si–H 1.62", "H–O 1.71", "O–O 1.65", "O–H 1.43", "O–H 1.06", "O–H 1.06", "O–H 1.44"]}]}, "starts_in_the_search": 7669, "series": ["Si–H, with OH or SiH₃ on the centre, in which what changes is the number of SiH₃ groups on the centre", "Si(SiH₃)–H, with H or OH on the centre, in which what changes is the number of OH groups on the centre", "Si(SiH₃)(OH)₂–H with each etchant"], "structures_ang": {"the separate cluster": ["O -0.580 -1.739 -0.447", "Si -0.658 -0.163 0.062", "O -0.784 -0.036 1.710", "Si 1.394 0.815 -0.506", "H -1.400 -2.255 -0.507", "H -1.851 0.473 -0.554", "H -1.647 -0.178 2.130", "H 1.439 2.221 -0.027", "H 2.509 0.057 0.121", "H 1.578 0.806 -1.981"], "the reactants' complex": ["O 1.549 -0.157 1.127", "Si 1.903 1.215 0.262", "O 2.120 0.829 -1.326", "Si 0.193 2.811 0.550", "H 3.224 1.732 0.694", "O 0.088 -3.120 0.519", "O 1.038 -2.415 -0.299", "F -2.126 -1.548 0.583", "O -0.688 -0.311 2.540", "O -2.190 -0.206 -1.348", "O 0.167 -0.822 -2.330", "H 0.725 -0.167 1.697", "H 1.410 0.319 -1.787", "H -1.084 2.332 -0.045", "H -0.045 3.096 1.991", "H 0.568 4.085 -0.122", "H -0.728 -2.565 0.464", "H 1.315 -1.644 0.270", "H -1.312 -0.382 -1.808", "H -1.316 -0.697 1.891", "H -1.098 0.516 2.838", "H -2.187 0.735 -1.102", "H -2.175 -0.898 -0.317", "H 0.422 -1.553 -1.713", "H 0.228 -1.184 -3.228"], "saddle 1": ["O -0.430 -0.066 1.485", "Si 0.490 -1.257 0.652", "O 2.062 -0.569 1.123", "Si 1.173 -1.108 -1.615", "H 0.642 -2.511 1.434", "O -1.127 -1.864 -0.057", "O -2.093 -2.254 0.967", "F 0.602 2.758 -0.943", "O -1.700 1.635 -0.118", "O 2.352 1.985 0.511", "O -2.514 -0.214 -1.446", "H 0.089 0.456 2.117", "H 2.261 1.015 0.770", "H 2.046 -2.283 -1.907", "H 1.999 0.104 -1.865", "H 0.090 -1.120 -2.636", "H 2.339 -0.742 2.037", "H -2.137 -1.450 1.521", "H 1.346 2.412 -0.307", "H -0.939 2.097 -0.545", "H -1.266 1.070 0.585", "H -1.990 -0.954 -0.954", "H 2.337 2.486 1.342", "H -3.459 -0.363 -1.275", "H -2.173 0.739 -0.875"], "intermediate 1": ["O -0.717 -1.641 -0.045", "Si -1.156 -0.677 -1.394", "O -1.357 -2.009 -2.505", "Si 0.577 0.321 -2.662", "H -2.592 -0.325 -1.496", "O -0.988 0.860 -0.260", "O -2.010 0.931 0.770", "F 0.796 2.207 0.599", "O 2.692 0.338 1.037", "O -0.756 0.515 3.181", "O 0.779 -1.129 1.938", "H -0.766 -2.594 -0.222", "H -0.560 -2.505 -2.744", "H -0.012 0.927 -3.892", "H 1.406 1.374 -2.017", "H 1.510 -0.748 -3.125", "H 0.038 1.604 0.219", "H -1.258 0.818 2.387", "H 3.053 0.011 0.197", "H 1.582 -0.601 1.583", "H 2.135 1.114 0.797", "H -0.295 1.302 3.512", "H -2.510 1.729 0.518", "H 0.184 -1.346 1.120", "H 0.226 -0.477 2.505"], "saddle 2": ["O -0.270 0.580 -1.546", "Si -1.430 -0.118 -0.520", "O -0.673 0.408 0.951", "Si -3.398 1.164 -0.352", "H -2.078 -1.113 -1.602", "O -0.371 -2.152 1.187", "O -1.251 -1.778 -0.224", "F 0.526 2.404 1.478", "O 2.222 -0.034 -1.049", "O 2.075 -2.276 0.135", "O 3.001 1.771 0.593", "H 2.573 0.662 -0.376", "H -0.005 1.546 1.242", "H -4.421 0.404 0.422", "H -3.978 1.426 -1.700", "H -3.215 2.479 0.326", "H -0.914 -2.890 1.512", "H -0.442 0.480 -2.495", "H -0.397 -0.367 1.490", "H 2.178 -0.958 -0.574", "H 2.146 -3.015 -0.489", "H 1.268 0.227 -1.272", "H 1.162 -2.343 0.535", "H 2.156 2.069 1.001", "H 3.535 1.424 1.326"], "the products' complex": ["O -0.276 1.364 -0.285", "Si 1.088 1.261 0.611", "O 1.859 -0.163 0.474", "Si 2.538 3.008 0.068", "H -1.791 -1.977 3.156", "O 0.423 -2.376 0.521", "O -1.270 -1.423 2.553", "F 0.618 1.413 2.169", "O -0.054 0.244 -2.850", "O -1.223 -1.928 -1.673", "O -2.301 -0.225 0.246", "H -1.078 0.793 -0.052", "H 1.338 -1.025 0.479", "H 1.885 4.315 0.339", "H 3.781 2.911 0.875", "H 2.889 2.932 -1.374", "H -0.149 -2.319 -0.279", "H -0.809 -0.788 3.124", "H -0.120 0.774 -2.025", "H -0.590 0.722 -3.501", "H -0.178 -2.170 1.269", "H -0.822 -1.217 -2.234", "H -1.613 -2.573 -2.281", "H -2.053 -0.644 1.100", "H -2.093 -0.909 -0.430"]}, "run_times": ["search by a learned potential (OrbMol-v2) plus a model of solvation (25 atoms): 688 s on 32 vCPUs (AMD EPYC).", "convergence of saddles, with the descents to their ends, by B3LYP-D4 in C-PCM water, in PySCF, 10 runs (25 atoms): 48 to 995 s each on 8 vCPUs (AMD EPYC, Intel Xeon).", "relaxation of the lowest candidates by B3LYP-D4 in C-PCM water, in PySCF, 3 runs (25 atoms): 360 to 419 s each on 8 vCPUs (AMD EPYC).", "vibrations by B3LYP-D4 in C-PCM water, in PySCF, 5 runs (25 atoms): 506 to 913 s each on 16 vCPUs (AMD EPYC, Intel Xeon).", "def2-TZVPD single points in PySCF, in four functionals in SMD water, and in ωB97M-V also in C-PCM and a vacuum, 12 runs (3 to 25 atoms): 18 to 857 s each on 4 vCPUs (AMD EPYC, Intel Xeon).", "search by a learned potential (OrbMol-v2) plus a model of solvation, 3 runs (3 to 10 atoms): 10 to 215 s each on 4 vCPUs (AMD EPYC).", "relaxation of the lowest candidates by B3LYP-D4 in C-PCM water, in PySCF, 5 runs (3 to 15 atoms): 17 to 128 s each on 4 vCPUs (AMD EPYC).", "vibrations by B3LYP-D4 in C-PCM water, in PySCF, 5 runs (3 to 15 atoms): 7 to 336 s each on 4 vCPUs (AMD EPYC).", "search by a learned potential (OrbMol-v2) plus a model of solvation, 2 runs (11 to 15 atoms): 36 to 381 s each on 16 vCPUs (AMD EPYC)."]}